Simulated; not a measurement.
{"step": "CH3C* → CH3* + C*", "face": "Co(0001)", "about": "Part of a network of reactions for the thermal atomic layer deposition of Co on itself. The slab was cut from the crystal at rev-vdW-DF2's lattice (a = 2.478, c = 4.003 Å), and is 6.0 Å thick, with its lowest 50% of atoms held. It's a magnet in rev-vdW-DF2, with up to 1.7 μB on an atom, and the learned potentials that proposed its structures take no spin. In rev-vdW-DF2's tests of this slab with Cl, CO and an adatom, a finer k-mesh than the energies' moved an energy of adsorption by up to 0.02 eV (1.2%), a wider cell (where the site was the same) by 0.01 eV (0.7%), and more held layers by 0.02 eV (0.9%), where the percentages are of those energies' mean size. r²SCAN+rVV10 makes the clean slab a stronger magnet than rev-vdW-DF2 does (1.80 μB an atom against 1.67), and can stand apart on it: counted from CH₄ and H₂, it puts a C atom 0.67 eV higher, against at most 0.13 on the pure metals without spin.", "method": "Plane-wave PAW DFT in our DFT code. rev-vdW-DF2 made the structures and vibrations, from starts that learned potentials proposed, and r²SCAN+rVV10, optB88-vdW and RPBE are single points on those structures. optB88-vdW is close kin to rev-vdW-DF2, so their agreement shows little, and RPBE has no dispersion, so it binds large fragments too weakly. A star marks what is adsorbed. Each fragment is alone in its cell on a clean face, where a film that grows is crowded and rough. Energies are electronic, with no zero-point energy unless they say so. The slab is Co64, with its lowest 32 atoms held, in a cell of 0.85 nm² by 22.5 Å, with a dipole correction. Its k-mesh is 2×2 shifted for structures and 3×3 shifted for energies, which are extrapolated from a Gaussian smearing of 0.2 eV. Each energy had a search for lower electronic states. rev-vdW-DF2's also tested for a magnet, and the other methods have spin only where it found one. Wavenumbers are with the slab held still, so by the reduced mass the stretch of a bond to one of its atoms is too low, by up to about half where that atom is much the lighter. Reactants and products are each at their lowest found, and apart, from runs that aren't among those timed here. Atoms count as bonded within 1.22 times the sum of their covalent radii plus 0.1 Å, and hollows of different stacking aren't told apart.", "search": "The learned potential PET-MAD began 18 scans and 40 guesses with the bonds half made, and refined the lowest, which it also tried at 24 other places. Another learned potential climbed from 32 copies of the lowest tops. DFT tried 2 of the lowest paths, and a lower one may exist. Moves between sites and conformers are taken to be faster than the step. One calculator jumped between all these structures, which is the likely cause of any warning on its trajectory's energy.", "known_errors": ["Against 15 barriers of small molecules on Ru, Rh, Ir and NiAl, derived from measurements (three are those of functionals that match molecular beams, one of them RPBE), the mean absolute error was 0.41 eV (46% of the mean size) in rev-vdW-DF2, 0.50 (55%) in r²SCAN+rVV10, 0.35 (39%) in optB88-vdW and 0.16 (18%) in RPBE. On average rev-vdW-DF2 put the 7 from the gas 0.56 eV (77%) too low, the 5 splittings on the surface 0.29 eV (31%) too low and the 3 recombinations 0.28 eV (22%) too high. In rev-vdW-DF2, 29 differences between them of over 0.2 eV (0.87 on average) were 58% off, and 86% had the right sign. So rev-vdW-DF2 missed our pass mark (0.2 eV and 25%, with differences under 50% off and 85% right in sign). RPBE met it. Trends between faces are barely tested. No measured case had a halogen, a precursor or a large ligand, or was on Mo or a silicide.", "A random 162 steps were searched again on PET-MAD alone, about three times as hard and from another seed. In rev-vdW-DF2 its top was over 0.1 eV lower (about 14% of a typical barrier) in 24, and that much higher in 11. Only 10 of the lower ones were converged saddles that lead to the products, and those were at most 0.5 eV lower.", "As a test of the program alone, VASP made r²SCAN+rVV10 single points on the same structures for 1099 steps of smaller fragments without spin. Its barriers differed from our DFT code's by a mean 0.004 eV (0.6% of their mean size), and by at most 0.03."], "outcome": "The top is a saddle that was converged on DFT's forces, with a negative curvature along its mode. DFT relaxations from its two sides gave the structures before and after it. Those could stop at 0.05 eV/Å, so either may be a shelf and no true minimum.", "top_above_the_reactants_eV": {"rev-vdW-DF2": 1.74, "r²SCAN+rVV10": 1.93, "optB88-vdW": 1.76, "RPBE": 1.95, "range": "0.21 eV, 11% of their mean size (0.19 eV without RPBE)"}, "reaction_energy_eV": {"rev-vdW-DF2": 0.72, "r²SCAN+rVV10": 0.8, "optB88-vdW": 0.8, "RPBE": 1.07, "range": "0.35 eV, 41% of their mean size (0.08 eV without RPBE)", "signs": "agree"}, "rates": {"about": "By transition-state theory, at kT/h over the highest in free energy of the top and the two sides, with no tunnelling, diffusion or count of equivalent paths. Where two fragments meet, a constant is per site, and is to be multiplied by both coverages. The adsorbate's atoms vibrate harmonically on a rigid slab, with imaginary modes and those under 50 cm⁻¹ raised to that, which understates the entropy of what is loosely bound.", "°C": [200, 300, 400], "forward": {"rev-vdW-DF2_zero_point_change_to_the_top_eV": -0.07, "rev-vdW-DF2_prefactor_over_the_top_at_300_°C_per_s": "6.3e+12", "log10_rate_constant_per_s": {"rev-vdW-DF2": [-5.0, -1.9, 0.4], "r²SCAN+rVV10": [-7.1, -3.6, -1.1], "optB88-vdW": [-5.2, -2.0, 0.2], "RPBE": [-7.2, -3.7, -1.2], "range": [2.2, 1.8, 1.6], "range_without_RPBE": [2.1, 1.7, 1.5]}}, "backward": {"rev-vdW-DF2_zero_point_change_to_the_top_eV": 0.03, "rev-vdW-DF2_prefactor_over_the_top_at_300_°C_per_s": "4.3e+13", "log10_rate_constant_per_s": {"rev-vdW-DF2": [2.4, 4.4, 5.8], "r²SCAN+rVV10": [1.3, 3.5, 5.0], "optB88-vdW": [3.1, 5.0, 6.3], "RPBE": [3.9, 5.7, 6.9], "range": [2.6, 2.2, 1.9], "range_without_RPBE": [1.8, 1.5, 1.3]}}}, "in_rev-vdW-DF2": {"apart": {"CH3C*": "C to 3 Co", "CH3*": "C to 3 Co", "C*": "C to 3 Co"}, "along_the_path": {"before": {"eV_against_the_top_on_the_structures_mesh": -1.73, "parting_C1–C2_Å": 1.49, "bonded": "C to 3 Co"}, "top": {"eV_against_the_top_on_the_structures_mesh": 0.0, "parting_C1–C2_Å": 2.09, "bonded": "C to 3 Co; C to 1 Co"}, "after": {"eV_against_the_top_on_the_structures_mesh": -0.91, "parting_C1–C2_Å": 3.19, "bonded": "C to 3 Co (×2)"}}, "at_the_top": {"bonds_to_the_slab_Å": {"C1–Co(s)": [1.76, 1.78, 1.79], "C2–Co(s)": [2.13]}, "own_bonds_Å": {"C2–H3": 1.09, "C2–H4": 1.1, "C2–H5": 1.09}, "bader_charge_e": -0.63, "bader_charges_e": {"C1": -0.56, "C2": -0.17, "H3": 0.04, "H4": 0.03, "H5": 0.04}, "work_function_eV": {"clean": 5.21, "with_it": 4.93}, "d_band_centre_of_the_bonded_atoms_when_clean_eV": -1.39, "moment_of_the_cell_μB": {"clean": 106.89, "with_it": 104.28}, "largest_move_of_a_slab_atom_Å": 0.17, "wavenumbers_cm-1": "346i 79i 105 346 373 476 556 687 779 1143 1371 1387 2892 3017 3075", "structure_Å": "C1 0.00 0.00 1.00; C2 0.00 1.66 2.27; H3 0.92 1.32 2.76; H4 -0.02 2.77 2.27; H5 -0.89 1.29 2.78; Co(s) -1.31 -0.75 0.04; Co(s) 1.31 -0.75 0.04; Co(s) 0.01 1.54 0.14"}}, "run_times": ["a search for a fragment's poses with the learned potential PET-MAD (69 atoms): 198 s on 16 vCPUs (Intel Xeon).", "a search for a step's saddles with the learned potential PET-MAD (69 atoms): 767 s on 16 vCPUs (Intel Xeon).", "rev-vdW-DF2 search for a saddle and its ends in our DFT code, with the learned potential PET-MAD choosing the steps (69 atoms): 986 s on 16 vCPUs (AMD EPYC).", "rev-vdW-DF2 relaxation of a slab in our DFT code (64 atoms): 82 s on 16 vCPUs (Intel Xeon).", "rev-vdW-DF2 single point on a slab in our DFT code, with a search for lower electronic states, 3 runs (64 to 69 atoms): 138 to 294 s each on 16 vCPUs (AMD EPYC, Intel Xeon).", "r²SCAN+rVV10 single point on a slab in our DFT code, with a search for lower electronic states, 2 runs (64 to 69 atoms): 241 to 359 s each on 16 vCPUs (AMD EPYC).", "optB88-vdW single point on a slab in our DFT code, with a search for lower electronic states, 2 runs (64 to 69 atoms): 168 to 277 s each on 16 vCPUs (AMD EPYC, Intel Xeon).", "RPBE single point on a slab in our DFT code, with a search for lower electronic states, 2 runs (64 to 69 atoms): 124 to 272 s each on 16 vCPUs (AMD EPYC, Intel Xeon).", "searches for saddles and their ends with a learned potential, and not DFT (69 atoms): 19 s on one shared H100.", "rev-vdW-DF2 force constants of an adsorbate by finite differences in our DFT code (69 atoms): 1,241 s on 16 vCPUs (Intel Xeon)."]}